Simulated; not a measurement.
{"formula": "BaAu2In", "space_group": "R-3m", "property": "Mössbauer parameters", "of": {"nucleus": "197Au"}, "method": {"name": "r²SCAN", "program": "dft", "known_error": "Those of linear gold(I) were 11 to 38% too small, and those of square-planar gold(III) up to 1.9 mm/s off, most of all where the measured one is near zero."}, "notes": ["Spin–orbit coupling is left out, which can move the gradients at and beside Au and In. In our tests it moved some heavy elements' by next to nothing, and Bi's in Bi₂Se₃ by over half.", "The line was fitted to shifts from −1.47 to +2.45 mm/s, so one outside that range may be further off."], "structure": {"cell": {"a": 4.79, "c": 16.804}, "sites": [["Ba", "3a", 0, 0, 0], ["Au", "6c", 0, 0, 0.2041], ["In", "3b", 0, 0, 0.5]], "relaxed_in": "r²SCAN", "starting_structure": "a guess, made by putting other elements into a known structure and scaling its cell"}, "values": {"sites": {"Au": {"isomer_shift_mm_per_s": null, "quadrupole_splitting_mm_per_s": 2.67, "Vzz_1e21_V_per_m2": 25.2, "asymmetry": 0, "Vzz_axis": "along c"}}}, "ground_state": {"method": "r²SCAN", "program": "dft", "energy_above_hull_meV_per_atom": 79, "magnetic_order": "none"}, "notes_on_the_results": {"notes": ["The parameters are for atoms at rest. Velocities are for the γ ray of 77.3 keV. The splitting has the sign of eQVzz, for the ground level's tabulated quadrupole moment Q of +547 mb (Stone, IAEA, INDC(NDS)-0833, 2021).", "At Au the isomer shift comes out as +4.23 mm/s.", "By Löwdin's projections in the DFT code, Au's d orbitals hold 9.69 electrons, and dxy + dx²−y² − (dxz + dyz)/2 − dz² is −0.03, with z along the axis of Vzz. These counts move charge from anions to cations, so they compare only between sites with like neighbours, and to about 0.03 electron. A positive imbalance makes Vzz more positive, but uneven p orbitals, which aren't counted, often outweigh it.", "The isomer shift is against a source in Pt, from the density at the nucleus by a straight line that is fitted to the measured shifts of 12 sites. It misses those by nearly a fifth of their range, so the shift isn't given as a value.", "The remaining notes are on the crystal's structure and ground state.", "Another structure of this formula, one from Alexandria in space group Pnma, lies 36 meV per atom below the crystal."]}, "run_times": {"this_property": ["r²SCAN single point with electric field gradients (4 atoms, 10,976 k-points): 94 s on 4 vCPUs (Intel Xeon).", "r²SCAN single point with electric field gradients on a coarser k-mesh as a check (4 atoms, 4,500 k-points): 80 s on 4 vCPUs (Intel Xeon).", "r²SCAN single point (4 atoms, 1,960 k-points): 55 s on 4 vCPUs (Intel Xeon).", "Together these used 15 vCPU-minutes."]}}